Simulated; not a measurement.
{"property": "binding energies and charge levels of a defect pair", "host": "monoclinic HfO₂", "formula": "HfO2", "space_group": "P2_1/c", "defect": "F on a site of O next to S on a site of O", "symbol": "F_O–S_O", "method": "The defects' values and the gaps are calculated by DFT, and not measured. The main ones are the hybrid HSE06's, with PBE0's and r²SCAN's beside them where those were obtained. The program is the DFT code, a plane-wave PAW code, at 420 eV, with one mean-value k-point in each supercell. In every functional the cell is held at r²SCAN's lattice, and the host's sites and the distances between them are r²SCAN's. At each charge r²SCAN relaxed many starts in the small cell (sites, bonds made or broken, spins and random moves), and the best of those in the main cell. HSE06 then relaxed the best few at the charges that might be stable, with further starts where a carrier might settle on one atom. PBE0, whose gap is wider, relaxed HSE06's lowest states again. Charged cells have Kumagai and Oba's correction (Phys. Rev. B 89, 195205), by our own code, with the static permittivity. Band edges are the perfect crystal's in the same functional, a hybrid's from a coarse mesh plus r²SCAN's change to a fine one, and they aren't shifted to the measured gap. As a check of the size, r²SCAN's lowest structures were relaxed again in the large cell. There is no spin–orbit coupling, dispersion term or vibrational energy. Each run's spin is collinear and fixed. Open shells with no net spin were tried only on dangling bonds in a covalent crystal, or where some moments had turned over by themselves. Holes on separate anions were mostly tried only with parallel spins, so their net spin is undecided.", "known_error": "Against 60 measured levels of pairs, most of them in Si and none a deep one in an oxide, this method's HSE06 missed by 0.09 eV on average and by at most 0.42, so close levels or spins may be in the wrong order, and 14 of the 60 came out metastable or at or beyond a band's edge. Against 18 measured binding energies HSE06 missed by 0.21 eV on average and by at most 0.74, nearly always binding too strongly. Other functionals' values weren't checked against measurements. Levels in wide-gap oxides and nitrides are probably less sure, since they move with the share of exact exchange. The large cell moved about 95% of r²SCAN's levels and bindings by 0.09 eV or less, though it tends to move a layered host's further. Searching 61 defects again, with three times the random moves, found a lower state in HSE06 for 5 of them, by 0.2 to 0.5 eV, and at 7 of 183 stable charges.", "definitions": "The two parts are nearest neighbours of their kinds of site, and an interstitial lies beside its partner or on an atom beside it. A binding energy is the separate parts' energy less the pair's, so it's positive where they attract. At a fixed charge the parts share it in the cheapest way that their counted states allow, which may leave a hole (h⁺) or an electron (e⁻) to the crystal. At a given Fermi level each has its own stable charge, and electrons come and go at that level. A neutral defect is the lowest of its neutral state and its charged ones with their carriers given to the crystal, at the band's edge or self-trapped. Each charge has the lowest sites, shape and spin that were found for it, so a level may join states on unlike sites. Levels are thermodynamic. Stable charges, structures and unlabelled values are HSE06's. A level at or just beyond an edge is of a localised state, and may lie inside the real gap, above all where HSE06's is too narrow. Another functional's values are for the same charges, from its own valence band, and may lie outside its own gap. They're left out where no such state was obtained in it, or its lowest isn't counted. A state isn't counted if a carrier has over 30% of its weight spread on the far half of the atoms, so shallow, hydrogen-like levels are missing, and such a donor or acceptor shows as charged across the gap. Nor is one in which the host breaks down at an extreme charge, by joining its anions with more holes than the parts bring or by further atoms leaving their sites, though most that have a milder charge's shape do count, as do most pairs with v_O at +2. Such states weren't searched in full. A state's energy is its cell's less the perfect cell's, with its electrons exchanged at the valence band's top and no reservoir for its atoms. Its nearest atoms are in Å from its middle. An atom's moment is the spin in its share of the cell, which can be a neighbour's dangling bond's. A small v is a vacancy.", "notes_with_values_in_HSE06_unless_they_name_another_method": ["Some of these results are doubtful; see the notes after them."], "band_gap_eV": {"HSE06": 5.69, "PBE0": 6.45, "r2SCAN": 4.59}, "binding_energies": {"at_fixed_charge": [{"reaction": "F_O(+1) + S_O(+6) → F_O–S_O(+7)", "doubt": "Undecided, since in HSE06 it would move by -1.4 eV with the rearranged states that aren't counted.", "binding_eV": {"HSE06": -1.08, "PBE0": -1.07, "r2SCAN": -0.99, "r2SCAN_in_the_large_cell": -1.15}}, {"reaction": "F_O(+1) + S_O(+4) → F_O–S_O(+5)", "binding_eV": {"HSE06": -0.59, "PBE0": -0.59, "r2SCAN": -0.57, "r2SCAN_in_the_large_cell": -0.71}}, {"reaction": "F_O(+1) + S_O(+2) → F_O–S_O(+3)", "binding_eV": {"HSE06": -0.12, "PBE0": -0.12, "r2SCAN": -0.11, "r2SCAN_in_the_large_cell": -0.1}}, {"reaction": "F_O(+1) + S_O(0) → F_O–S_O(+1)", "binding_eV": {"HSE06": 0.29, "PBE0": 0.29, "r2SCAN": 0.29, "r2SCAN_in_the_large_cell": 0.3}}, {"reaction": "F_O(0) + S_O(-1) → F_O–S_O(-1)", "binding_eV": {"HSE06": 0.72, "PBE0": 0.72}}], "by_fermi_level_in_HSE06": [{"fermi_level": "the host's own trapped hole's", "reaction": "F_O(+1) + S_O(+8) + 2 e⁻ → F_O–S_O(+7)", "doubt": "Undecided, since in HSE06 it would move by -0.8 eV with the rearranged states that aren't counted.", "binding_eV": {"HSE06": -1.71}}, {"fermi_level": "mid-gap", "reaction": "F_O(+1) + S_O(0) → F_O–S_O(+1)", "binding_eV": {"HSE06": 0.29}}, {"fermi_level": "the conduction band's bottom", "reaction": "F_O(-1) + S_O(-1) → F_O–S_O(-1) + e⁻", "binding_eV": {"HSE06": 0.68}}], "between_neutral_defects_in_HSE06": {"binding_eV": {"HSE06": 0.43}, "with_their_carriers_in_the_crystal": []}}, "stable_charges_in_HSE06": [7, 5, 3, 1, -1], "charge_transition_levels": [{"transition": "(+7/+5)", "above_valence_band_eV": {"HSE06": 0.77, "PBE0": 1.15, "r2SCAN": 0.01, "r2SCAN_in_the_large_cell": 0.01}, "below_conduction_band_in_HSE06_eV": 4.92}, {"transition": "(+5/+3)", "above_valence_band_eV": {"HSE06": 1.23, "PBE0": 1.6, "r2SCAN": 0.44, "r2SCAN_in_the_large_cell": 0.39}, "below_conduction_band_in_HSE06_eV": 4.46}, {"transition": "(+3/+1)", "above_valence_band_eV": {"HSE06": 1.82, "PBE0": 2.2, "r2SCAN": 1.03, "r2SCAN_in_the_large_cell": 1.04}, "below_conduction_band_in_HSE06_eV": 3.87}, {"transition": "(+1/-1)", "above_valence_band_eV": {"HSE06": 5.33, "PBE0": 5.74, "r2SCAN": 4.54, "r2SCAN_in_the_large_cell": 4.55}, "below_conduction_band_in_HSE06_eV": 0.36}], "levels_of_metastable_charges_between": [{"transition": "(+7/+6)", "above_valence_band_eV": {"HSE06": 1.31, "r2SCAN": 0.39}, "below_conduction_band_in_HSE06_eV": 4.38}, {"transition": "(+6/+5)", "above_valence_band_eV": {"HSE06": 0.23, "r2SCAN": -0.37}, "below_conduction_band_in_HSE06_eV": 5.45}, {"transition": "(+5/+4)", "above_valence_band_eV": {"HSE06": 1.91, "r2SCAN": 0.96}, "below_conduction_band_in_HSE06_eV": 3.77}, {"transition": "(+4/+3)", "above_valence_band_eV": {"HSE06": 0.54, "r2SCAN": -0.08}, "below_conduction_band_in_HSE06_eV": 5.15}, {"transition": "(+3/+2)", "above_valence_band_eV": {"HSE06": 2.29, "r2SCAN": 1.38}, "below_conduction_band_in_HSE06_eV": 3.39}, {"transition": "(+2/+1)", "above_valence_band_eV": {"HSE06": 1.35, "r2SCAN": 0.68}, "below_conduction_band_in_HSE06_eV": 4.34}, {"transition": "(+1/0)", "above_valence_band_eV": {"HSE06": 5.39, "r2SCAN": 4.55}, "below_conduction_band_in_HSE06_eV": 0.3}, {"transition": "(0/-1)", "above_valence_band_eV": {"HSE06": 5.28, "r2SCAN": 4.53}, "below_conduction_band_in_HSE06_eV": 0.41}], "parts_alone": {"F_O": {"stable_charges_in_HSE06": [1, 0, -1], "charge_transition_levels": [{"transition": "(+1/0)", "above_valence_band_eV": {"HSE06": 5.53, "PBE0": 5.93}, "below_conduction_band_in_HSE06_eV": 0.16}, {"transition": "(0/-1)", "above_valence_band_eV": {"HSE06": 5.65, "PBE0": 6.05}, "below_conduction_band_in_HSE06_eV": 0.04}]}, "S_O": {"stable_charges_in_HSE06": [8, 6, 4, 2, 0, -1], "charge_transition_levels": [{"transition": "(+8/+6)", "above_valence_band_eV": {"HSE06": 0.42, "PBE0": 0.8, "r2SCAN": -0.34, "r2SCAN_in_the_large_cell": -0.28}, "below_conduction_band_in_HSE06_eV": 5.27}, {"transition": "(+6/+4)", "above_valence_band_eV": {"HSE06": 1.02, "PBE0": 1.39, "r2SCAN": 0.22, "r2SCAN_in_the_large_cell": 0.23}, "below_conduction_band_in_HSE06_eV": 4.67}, {"transition": "(+4/+2)", "above_valence_band_eV": {"HSE06": 1.46, "PBE0": 1.84, "r2SCAN": 0.67, "r2SCAN_in_the_large_cell": 0.69}, "below_conduction_band_in_HSE06_eV": 4.22}, {"transition": "(+2/0)", "above_valence_band_eV": {"HSE06": 2.02, "PBE0": 2.41, "r2SCAN": 1.23, "r2SCAN_in_the_large_cell": 1.24}, "below_conduction_band_in_HSE06_eV": 3.66}, {"transition": "(0/-1)", "above_valence_band_eV": {"HSE06": 5.57, "PBE0": 5.98, "r2SCAN": 4.71}, "below_conduction_band_in_HSE06_eV": 0.12}], "levels_of_metastable_charges_between": [{"transition": "(+8/+7)", "above_valence_band_eV": {"HSE06": 1.33, "r2SCAN": 0.43}, "below_conduction_band_in_HSE06_eV": 4.35}, {"transition": "(+6/+5)", "above_valence_band_eV": {"HSE06": 1.72, "r2SCAN": 0.73}, "below_conduction_band_in_HSE06_eV": 3.97}, {"transition": "(+5/+4)", "above_valence_band_eV": {"HSE06": 0.32, "r2SCAN": -0.29}, "below_conduction_band_in_HSE06_eV": 5.37}, {"transition": "(+4/+3)", "above_valence_band_eV": {"HSE06": 2.04, "PBE0": 2.42, "r2SCAN": 1.09, "r2SCAN_in_the_large_cell": 1.15}, "below_conduction_band_in_HSE06_eV": 3.64}, {"transition": "(+3/+2)", "above_valence_band_eV": {"HSE06": 0.88, "PBE0": 1.25, "r2SCAN": 0.25, "r2SCAN_in_the_large_cell": 0.24}, "below_conduction_band_in_HSE06_eV": 4.8}, {"transition": "(+2/+1)", "above_valence_band_eV": {"HSE06": 2.51, "PBE0": 2.9, "r2SCAN": 1.58, "r2SCAN_in_the_large_cell": 1.61}, "below_conduction_band_in_HSE06_eV": 3.18}, {"transition": "(+1/0)", "above_valence_band_eV": {"HSE06": 1.54, "PBE0": 1.92, "r2SCAN": 0.88, "r2SCAN_in_the_large_cell": 0.87}, "below_conduction_band_in_HSE06_eV": 4.15}]}}, "states": [{"method": "HSE06", "charge": 7, "stable_for_fermi_levels_eV": [0.0, 0.77], "net_spin_μB": 0, "structure": "One F lies on a 3-fold site of O, with 3 Hf at 2.17 to 2.38 Å and 4 O at 2.52 to 2.76 Å. One S lies between the sites, with 3 O at 1.52 to 1.55 Å and 4 Hf at 2.71 to 2.97 Å. A 3-fold site of O is empty, 2.63 Å from the F and 2.10 Å from the S. Those two atoms are 4.63 Å apart. Of the host's other atoms, these have drawn apart: O–Hf from 2.16 to 3.13 Å.", "energy_eV": {"HSE06": -584.937}, "of_which_Kumagai_Oba_correction_eV": 4.734, "nearest_atoms": ["F 0.35 0.99 -2.17", "S -0.23 -1.17 1.89", "O 0.14 -1.39 3.34", "O 0.41 -2.40 1.21", "O -1.72 -1.58 1.97", "O -1.99 0.52 -0.42", "Hf -0.93 -0.71 -1.72", "Hf 2.18 2.16 -2.07", "Hf -1.42 1.87 1.13", "O 0.86 -1.42 -1.16", "O -0.60 0.98 2.86", "Hf -0.47 1.71 -4.29", "Hf 2.04 -0.89 0.44", "O -1.91 0.54 -3.19", "O 1.28 2.71 -3.89", "O 0.44 2.60 1.20", "Hf -1.97 -0.26 3.83", "O 0.90 3.56 -1.33", "O 2.72 0.65 -0.68", "O 0.72 0.19 -4.88", "O 2.27 0.52 1.95", "Hf 1.32 -3.31 3.20", "Hf -1.39 -3.71 0.88", "O -1.46 3.20 -3.04"], "next_state_found": {"method": "HSE06", "higher_by_eV": {"HSE06": 0.54}, "net_spin_μB": 0, "structure": "One O lies between the sites, with 1 S at 1.53 Å, 2 Hf at 2.19 to 2.80 Å, 5 O at 2.39 to 2.83 Å and 1 F at 2.68 Å. One F lies on a 4-fold site of O, with 4 Hf at 2.22 to 2.41 Å and 8 O at 2.48 to 2.82 Å. One S lies between the sites, with 3 O at 1.53 to 1.55 Å and 5 Hf at 2.83 to 3.04 Å. A 3-fold site of O is empty, 1.17 Å from the O, 2.98 Å from the F and 2.30 Å from the S. A 3-fold site of O is empty, 1.89 Å from the O, 3.65 Å from the F and 2.71 Å from the S. The two empty sites are 2.83 Å apart."}}, {"method": "HSE06", "charge": 6, "stable_for_fermi_levels_eV": null, "net_spin_μB": 1, "structure": "One F lies on a 3-fold site of O, with 3 Hf at 2.17 to 2.40 Å and 4 O at 2.52 to 2.76 Å. One S lies between the sites, with 3 O at 1.57 to 1.77 Å and 5 Hf at 2.55 to 3.25 Å. A 3-fold site of O is empty, 2.61 Å from the F and 1.94 Å from the S. Those two atoms are 4.50 Å apart. Its largest moments, in μB, are 0.50 on S, 0.11 on O and 0.10 on O.", "energy_eV": {"HSE06": -583.628}, "of_which_Kumagai_Oba_correction_eV": 3.472}, {"method": "HSE06", "charge": 5, "stable_for_fermi_levels_eV": [0.77, 1.23], "net_spin_μB": 0, "structure": "One F lies on a 3-fold site of O, with 3 Hf at 2.18 to 2.38 Å and 4 O at 2.51 to 2.76 Å. One S lies between the sites, with 2 O at 1.62 to 1.65 Å and 5 Hf at 2.50 to 3.14 Å. A 3-fold site of O is empty, 2.63 Å from the F and 1.86 Å from the S. Those two atoms are 4.43 Å apart.", "energy_eV": {"HSE06": -583.394}, "of_which_Kumagai_Oba_correction_eV": 2.455, "nearest_atoms": ["F 0.29 0.92 -2.14", "S -0.13 -0.99 1.84", "O 0.03 -1.45 3.38", "O 0.31 -2.46 1.24", "O -2.09 0.49 -0.47", "Hf 2.13 2.08 -2.03", "Hf -0.98 -0.78 -1.67", "O -0.58 0.89 2.86", "Hf -1.45 1.77 1.12", "O 0.82 -1.47 -1.14", "Hf -0.51 1.63 -4.27", "Hf 1.99 -0.96 0.52", "O -1.94 0.45 -3.19", "O 1.24 2.63 -3.86", "Hf -1.99 -0.54 3.66", "O 0.42 2.50 1.20", "O -2.51 -2.11 2.25", "O 0.85 3.49 -1.31", "O 2.68 0.57 -0.65", "O 0.69 0.10 -4.87", "O 2.33 0.49 1.98", "O -1.94 -2.16 -0.39", "O -1.51 3.12 -3.00"], "next_state_found": {"method": "HSE06", "higher_by_eV": {"HSE06": 0.16}, "net_spin_μB": 0, "structure": "One S lies between the sites, with 2 O at 1.57 to 1.58 Å and 4 Hf at 2.44 to 3.09 Å. One F lies on a 3-fold site of O, with 3 Hf at 2.17 to 2.25 Å and 6 O at 2.48 to 2.65 Å. A 3-fold site of O is empty, 1.04 Å from the S and 4.12 Å from the F. Those two atoms are 3.14 Å apart. Of the host's other atoms, these have drawn apart: Hf–O from 2.14 to 3.01 Å."}}, {"method": "HSE06", "charge": 4, "stable_for_fermi_levels_eV": null, "net_spin_μB": 1, "structure": "One S lies between the sites, with 2 O at 1.65 to 2.10 Å and 4 Hf at 2.54 to 3.04 Å. One F lies on a 3-fold site of O, with 3 Hf at 2.15 to 2.30 Å, 4 O at 2.50 to 2.63 Å and 1 S at 2.63 Å. A 3-fold site of O is empty, 1.60 Å from the S and 4.17 Å from the F. Those two atoms are 2.63 Å apart. Its largest moments, in μB, are 0.52 on S, 0.18 on O and 0.14 on O.", "energy_eV": {"HSE06": -581.482}, "of_which_Kumagai_Oba_correction_eV": 1.774}, {"method": "HSE06", "charge": 3, "stable_for_fermi_levels_eV": [1.23, 1.82], "net_spin_μB": 0, "structure": "One F lies 0.32 Å from a 3-fold site of O, with 3 Hf at 2.17 to 2.34 Å, 5 O at 2.48 to 2.72 Å and 1 S at 2.60 Å. One S lies between the sites, with 1 O at 1.68 Å and 3 Hf at 2.49 to 2.70 Å. A 3-fold site of O is empty, 3.05 Å from the F and 1.24 Å from the S. Those two atoms are 2.60 Å apart.", "energy_eV": {"HSE06": -580.942}, "of_which_Kumagai_Oba_correction_eV": 1.034, "nearest_atoms": ["F 0.52 1.76 0.18", "S -0.35 -0.67 0.49", "O -0.42 -1.76 1.76", "Hf -1.45 2.66 0.03", "Hf 1.14 2.21 2.27", "Hf -0.97 -0.38 -2.67", "Hf -1.50 -2.83 0.03", "Hf 1.90 -0.03 -0.43", "O 0.78 0.55 -2.09", "O -2.32 -1.60 -1.58", "O 2.66 1.04 1.22", "O -0.61 3.22 1.89", "O -0.20 4.11 -0.67", "Hf -1.85 -0.33 2.70", "O 0.24 -1.93 -3.20", "O 2.21 3.71 1.04", "O 0.36 -3.62 0.28", "O -2.92 -1.52 1.08", "O 2.29 -1.51 0.99", "O -0.08 0.71 2.93", "O -1.93 1.08 -1.32", "O -2.50 1.11 1.27"], "next_state_found": {"method": "HSE06", "higher_by_eV": {"HSE06": 0.08}, "net_spin_μB": 0, "structure": "One F lies 0.50 Å from a 3-fold site of O, with 3 Hf at 2.16 to 2.28 Å, 5 O at 2.52 to 2.73 Å and 1 S at 2.65 Å. One S lies between the sites, with 1 O at 1.67 Å and 4 Hf at 2.48 to 2.81 Å. A 3-fold site of O is empty, 3.20 Å from the F and 1.11 Å from the S. Those two atoms are 2.65 Å apart."}}, {"method": "HSE06", "charge": 2, "stable_for_fermi_levels_eV": null, "net_spin_μB": 1, "structure": "One F lies 0.39 Å from a 3-fold site of O, with 3 Hf at 2.18 to 2.34 Å, 5 O at 2.47 to 2.67 Å and 1 S at 2.60 Å. One S lies between the sites, with 7 O at 2.35 to 2.94 Å, 4 Hf at 2.44 to 2.88 Å and 1 F at 2.60 Å. A 3-fold site of O is empty, 3.11 Å from the F and 1.01 Å from the S. Those two atoms are 2.60 Å apart. Its largest moments, in μB, are 0.53 on S and 0.30 on O.", "energy_eV": {"HSE06": -578.649}, "of_which_Kumagai_Oba_correction_eV": 0.498}, {"method": "HSE06", "charge": 1, "stable_for_fermi_levels_eV": [1.82, 5.33], "net_spin_μB": 0, "structure": "One F lies 0.41 Å from a 3-fold site of O, with 3 Hf at 2.18 to 2.33 Å, 5 O at 2.47 to 2.71 Å and 1 S at 2.65 Å. One S lies 0.79 Å from a 3-fold site of O, with 4 Hf at 2.38 to 3.00 Å, 1 F at 2.65 Å and 7 O at 2.71 to 3.03 Å. Those two atoms are 2.65 Å apart.", "energy_eV": {"HSE06": -577.302}, "of_which_Kumagai_Oba_correction_eV": 0.161, "nearest_atoms": ["F 0.50 1.22 0.11", "S -0.50 -1.22 -0.11", "Hf -1.52 2.05 -0.02", "Hf 1.07 1.61 2.23", "Hf 1.78 -0.62 -0.48", "Hf -1.56 -3.39 0.10", "O 2.59 0.45 1.18", "O -0.69 2.59 1.87", "Hf -0.99 -0.98 -2.63", "O -0.29 3.54 -0.70", "O 2.13 3.13 1.01", "O 0.80 0.02 -2.29", "O -2.53 -2.19 -1.63", "O -0.84 -2.79 2.12", "O -2.12 0.61 -1.46", "O -2.53 0.46 1.19", "O -3.07 -2.12 1.01"], "next_state_found": {"method": "HSE06", "higher_by_eV": {"HSE06": 0.04}, "net_spin_μB": 0, "structure": "One F lies 0.44 Å from a 3-fold site of O, with 3 Hf at 2.14 to 2.44 Å, 4 O at 2.56 to 2.61 Å and 1 S at 2.76 Å. One S lies 0.75 Å from a 3-fold site of O, with 3 Hf at 2.38 to 2.60 Å, 8 O at 2.67 to 3.05 Å and 1 F at 2.76 Å. Those two atoms are 2.76 Å apart."}}, {"method": "HSE06", "charge": 0, "stable_for_fermi_levels_eV": null, "net_spin_μB": 1, "structure": "One F lies 0.34 Å from a 3-fold site of O, with 3 Hf at 2.14 to 2.30 Å, 5 O at 2.48 to 2.75 Å and 1 S at 2.63 Å. One S lies 0.75 Å from a 3-fold site of O, with 4 Hf at 2.40 to 3.02 Å, 1 F at 2.63 Å and 7 O at 2.73 to 3.01 Å. Those two atoms are 2.63 Å apart. Its largest moments, in μB, are 0.36 on Hf.", "energy_eV": {"HSE06": -571.915}, "of_which_Kumagai_Oba_correction_eV": 0}, {"method": "HSE06", "charge": -1, "stable_for_fermi_levels_eV": [5.33, 5.69], "net_spin_μB": 0, "structure": "One S lies between the sites, with 4 Hf at 2.37 to 2.66 Å, 5 O at 2.56 to 2.99 Å and 1 F at 2.65 Å. One F lies 0.63 Å from a 3-fold site of O, with 3 Hf at 2.12 to 2.37 Å, 5 O at 2.47 to 2.69 Å and 1 S at 2.65 Å. A 3-fold site of O is empty, 1.18 Å from the S and 3.33 Å from the F. Those two atoms are 2.65 Å apart.", "energy_eV": {"HSE06": -566.639}, "of_which_Kumagai_Oba_correction_eV": -0.009, "nearest_atoms": ["S 0.33 0.39 -0.61", "F -0.04 -1.74 0.93", "Hf -1.04 1.96 -2.14", "Hf 1.46 -2.83 -0.11", "Hf 1.48 2.49 -0.02", "Hf -1.72 -0.13 0.46", "Hf 1.00 -0.57 2.63", "O -0.20 -2.05 3.38", "O 0.64 3.11 -1.83", "O 2.43 -1.69 1.55", "O 2.74 0.90 -1.29", "O -0.25 -3.93 -0.39", "O 0.24 0.69 -3.19", "O -0.76 0.39 2.28", "O -2.72 0.84 -1.26", "Hf 1.80 -0.53 -2.63", "O -2.63 -1.73 1.65", "O 2.14 0.99 1.42", "O 0.26 3.95 0.70", "O -2.16 -1.68 -1.00", "O 0.70 -2.18 -1.97"], "next_state_found": {"method": "HSE06", "higher_by_eV": {"HSE06": 0.11}, "net_spin_μB": 0, "structure": "One S lies between the sites, with 4 Hf at 2.37 to 2.61 Å, 1 F at 2.52 Å and 5 O at 2.55 to 2.93 Å. One F lies 0.62 Å from a 3-fold site of O, with 3 Hf at 2.17 to 2.30 Å, 5 O at 2.40 to 2.73 Å and 1 S at 2.52 Å. A 3-fold site of O is empty, 1.21 Å from the S and 3.13 Å from the F. Those two atoms are 2.52 Å apart."}}, {"method": "HSE06", "charge": -2, "stable_for_fermi_levels_eV": null, "net_spin_μB": 1, "structure": "One S lies 0.72 Å from a 3-fold site of O, with 4 Hf at 2.39 to 3.06 Å, 1 F at 2.62 Å and 7 O at 2.74 to 3.05 Å. One F lies 0.30 Å from a 3-fold site of O, with 3 Hf at 2.14 to 2.31 Å, 4 O at 2.45 to 2.70 Å and 1 S at 2.62 Å. Those two atoms are 2.62 Å apart. Its largest moments, in μB, are 0.30 on Hf.", "energy_eV": {"HSE06": -560.631}, "of_which_Kumagai_Oba_correction_eV": 0.136}, {"method": "HSE06", "charge": -3, "stable_for_fermi_levels_eV": null, "net_spin_μB": 0, "structure": "One F lies on a 3-fold site of O, with 3 Hf at 2.11 to 2.30 Å, 4 O at 2.45 to 2.71 Å and 1 S at 2.64 Å. One S lies 0.66 Å from a 3-fold site of O, with 4 Hf at 2.42 to 3.09 Å, 1 F at 2.64 Å and 7 O at 2.68 to 3.10 Å. Those two atoms are 2.64 Å apart.", "energy_eV": {"HSE06": -554.739}, "of_which_Kumagai_Oba_correction_eV": 0.412}, {"method": "HSE06", "charge": -4, "stable_for_fermi_levels_eV": null, "net_spin_μB": 1, "structure": "One F lies between the sites, with 3 Hf at 2.12 to 2.45 Å and 5 O at 2.38 to 2.69 Å. One S lies between the sites, with 6 Hf at 2.44 to 2.76 Å, 5 O at 2.50 to 2.91 Å and 1 F at 2.76 Å. A 4-fold site of O is empty, 3.66 Å from the F and 1.99 Å from the S. A 4-fold site of O is empty, 1.48 Å from the F and 1.99 Å from the S. The two empty sites are 2.65 Å apart. Those two atoms are 2.76 Å apart. Of the host's other atoms, these have drawn together: O–Hf from 3.73 to 2.78 Å. Its largest moments, in μB, are 0.19 on Hf, 0.15 on Hf, 0.12 on Hf and 0.11 on Hf.", "energy_eV": {"HSE06": -548.994}, "of_which_Kumagai_Oba_correction_eV": 0.966}, {"method": "HSE06", "charge": -5, "stable_for_fermi_levels_eV": null, "net_spin_μB": 0, "structure": "One F lies between the sites, with 3 Hf at 2.13 to 2.42 Å, 5 O at 2.39 to 2.69 Å and 1 S at 2.74 Å. One S lies between the sites, with 6 Hf at 2.43 to 2.78 Å, 5 O at 2.50 to 2.92 Å and 1 F at 2.74 Å. A 4-fold site of O is empty, 3.66 Å from the F and 1.98 Å from the S. A 4-fold site of O is empty, 1.48 Å from the F and 1.97 Å from the S. The two empty sites are 2.65 Å apart. Those two atoms are 2.74 Å apart. Of the host's other atoms, these have drawn together: O–Hf from 3.73 to 2.79 Å.", "energy_eV": {"HSE06": -542.976}, "of_which_Kumagai_Oba_correction_eV": 1.663}, {"method": "HSE06", "charge": -6, "stable_for_fermi_levels_eV": null, "net_spin_μB": 1, "structure": "One F lies between the sites, with 3 Hf at 2.15 to 2.41 Å, 5 O at 2.39 to 2.70 Å and 1 S at 2.72 Å. One S lies between the sites, with 6 Hf at 2.43 to 2.78 Å, 5 O at 2.50 to 2.91 Å and 1 F at 2.72 Å. A 4-fold site of O is empty, 3.64 Å from the F and 1.99 Å from the S. A 4-fold site of O is empty, 1.45 Å from the F and 1.96 Å from the S. The two empty sites are 2.65 Å apart. Those two atoms are 2.72 Å apart. Of the host's other atoms, these have drawn together: O–Hf from 3.73 to 2.77 Å. Its largest moments, in μB, are 0.29 on Hf, 0.19 on Hf and 0.16 on Hf.", "energy_eV": {"HSE06": -536.771}, "of_which_Kumagai_Oba_correction_eV": 2.491}, {"method": "HSE06", "charge": -7, "stable_for_fermi_levels_eV": null, "net_spin_μB": 0, "structure": "One F lies between the sites, with 4 Hf at 2.17 to 2.80 Å, 6 O at 2.39 to 2.81 Å and 1 S at 2.69 Å. One S lies between the sites, with 6 Hf at 2.41 to 2.79 Å, 5 O at 2.50 to 2.89 Å and 1 F at 2.69 Å. A 4-fold site of O is empty, 3.61 Å from the F and 1.98 Å from the S. A 4-fold site of O is empty, 1.43 Å from the F and 1.94 Å from the S. The two empty sites are 2.65 Å apart. Those two atoms are 2.69 Å apart. Of the host's other atoms, these have drawn together: O–Hf from 3.73 to 2.76 Å.", "energy_eV": {"HSE06": -530.255}, "of_which_Kumagai_Oba_correction_eV": 3.473}], "search": {"charges_tried": [-7, -6, -5, -4, -3, -2, -1, 0, 1, 2, 3, 4, 5, 6, 7, 8], "r2SCAN_relaxations_in_the_small_cell": 1091, "r2SCAN_relaxations_in_the_main_cell": 122, "HSE06_relaxations": 78}, "host_crystal": {"lattice": "relaxed in r²SCAN", "primitive_cell_Å": ["5.1140 0.0000 -0.0063", "0.0000 5.1815 0.0000", "-0.8642 0.0000 5.2243"], "atoms_Å": ["Hf 0.8923 0.2168 1.5230", "Hf 3.3574 4.9648 3.6950", "Hf 3.7896 2.8075 1.0828", "Hf 0.4602 2.3740 4.1351", "O -0.1845 3.8465 2.7241", "O 4.4343 1.3350 2.4938", "O 4.0022 1.2557 5.1060", "O 0.2476 3.9258 0.1120", "O 1.6318 0.8613 3.4243", "O 2.6180 4.3202 1.7937", "O 2.1859 3.4521 4.4058", "O 2.0639 1.7294 0.8121"], "static_permittivity_in_r2SCAN_xx_yy_zz": [19.8, 18.3, 15.0], "supercells": {"small": {"atoms": 96, "nearest_image_Å": 10.6}, "main": {"atoms": 144, "nearest_image_Å": 12.4, "matrix": [[-1, 2, -1], [1, 2, 1], [2, -1, -1]], "k_point": [0.23, -0.23, -0.208]}, "large": {"atoms": 288, "nearest_image_Å": 15.9}}}, "notes_on_the_results": {"notes_with_values_in_HSE06_unless_they_name_another_method": ["F_O–S_O(+7) was, in r²SCAN, 0.29 eV lower with its parts further apart, which isn't counted.", "F_O–S_O(+7) has a charge correction of 4.7 eV, so its energy is less sure.", "F_O–S_O(+7) fits a point charge poorly, so its correction may be off by 0.3 eV, by a rough estimate.", "F_O–S_O(+5) fits a point charge poorly, so its correction may be off by 0.2 eV, by a rough estimate.", "As the cell gives it, F_O would also take the charge -2 within 0.3 eV of the conduction band. That isn't counted, as those electrons may be the host's own, and so may those of any level as near to that band.", "S_O(+8) moves, in r²SCAN, by -0.21 eV in the large cell, so its energy isn't converged with the size.", "S_O(+8) has a charge correction of 6.5 eV, so its energy is less sure.", "S_O(+8) fits a point charge poorly, so its correction may be off by 0.3 eV, by a rough estimate.", "S_O(+6) has more of the host's atoms off their sites than at 0, so its further carriers may be held by the rearranged host as much as by the defect.", "S_O(+6) has a charge correction of 3.7 eV, so its energy is less sure.", "S_O(+6) fits a point charge poorly, so its correction may be off by 0.2 eV, by a rough estimate.", "S_O(+6) has a state in which atoms of the host have joined or left their sites, which isn't counted, whether the host or a guest holds the further holes. It would lie under the less positive charges for a Fermi level below 1.60 eV. The state that is given lies 1.44 eV above it.", "The search of F_O–S_O went no further than +8, its own limit, though its parts alone reach +9 in all, so near the valence band a level may be missing and the binding too weak.", "In HSE06 the host traps a hole by itself, 0.10 eV from the band's edge, so a further one that a defect holds no more than 0.05 eV deeper isn't counted."]}, "run_times": ["search of many r²SCAN relaxations, four at a time, in the small cell, 19 runs (96 atoms): 2,258 to 5,479 s each on 16 vCPUs (AMD EPYC, Intel Xeon).", "r²SCAN relaxation, in the main cell, 127 runs: 79 to 631 s each on 8 vCPUs (AMD EPYC, Intel Xeon).", "HSE06 band edges, in the primitive cell (12 atoms): 17 s on 32 vCPUs (AMD EPYC).", "r²SCAN band edges, in the primitive cell, 2 runs (12 atoms): 8 to 42 s each on 32 vCPUs (AMD EPYC).", "HSE06 relaxation, in the main cell, 79 runs: 7 to 36 s each on one H100.", "r²SCAN relaxation, in the large cell: 94 s on 32 vCPUs (AMD EPYC).", "r²SCAN relaxation, in the large cell, 5 runs: 7 to 8 s each on one H100.", "PBE0 relaxation, in the main cell, 6 runs: 6 to 8 s each on one H100.", "PBE0 band edges, in the primitive cell (12 atoms): 15 s on 32 vCPUs (AMD EPYC)."]}